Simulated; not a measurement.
{"formula": "La2PTe", "space_group": "R3m", "property": "plasma frequency and Fermi velocity", "method": {"name": "r²SCAN+rVV10", "program": "The DFT code and BoltzTraP2 26.3.1", "known_error": "In our tests on 28 metals, its plasma frequencies missed the measured ones by 13% in the median and were mostly too high, most of all in the magnets Fe and FeSn, at 1.7 and 2.6 times the measured."}, "notes": ["BoltzTraP2 interpolated the bands from 208 irreducible k-points. The sums over the Fermi surface are at 300 K, without spin–orbit coupling. The plasma frequency is Drude's, unscreened. All electrons are taken to have one mean free path λ, which isn't calculated. Correlations that make electrons heavier are left out."], "values": {"plasma_frequency_eV": 2.65, "rms_fermi_velocity_1e5_m_per_s": 3.39, "resistivity_times_mean_free_path_1e-16_ohm_m2": 25.9, "lowest_plasma_frequency_eV": 1.18, "highest_plasma_frequency_eV": 3.14, "resistivity_times_mean_free_path_along_best_axis_1e-16_ohm_m2": 18.8, "resistivity_times_mean_free_path_along_worst_axis_1e-16_ohm_m2": 107}, "structure": {"cell": {"a": 4.296, "c": 23.046}, "sites": [["La", "3a", 0, 0, 0], ["La", "3a", 0, 0, 0.1915], ["P", "3a", 0, 0, 0.5945], ["Te", "3a", 0, 0, 0.7632]], "relaxed_in": "r²SCAN+rVV10", "starting_structure": "a calculated one from the Alexandria database"}, "ground_state": {"method": "r²SCAN+rVV10", "program": "dft", "energy_above_hull_meV_per_atom": 62, "magnetic_order": "none"}, "notes_on_the_results": {"notes": ["The plasma frequency is 3.14 eV in the ab plane and 1.18 along c, with a root mean square of 2.65. On their own k-mesh, these sums have 0.72 states per eV and atom at the Fermi level.", "The resistivity times λ is 18.8 × 10⁻¹⁶ Ω m² in the ab plane and 107 along c, with a harmonic mean of 25.9.", "The remaining notes are on the crystal's structure and ground state.", "The crystal lies 62 meV per atom above another structure of this formula, one from Alexandria in space group R-3m."]}, "run_times": {"this_property": ["r²SCAN+rVV10 single point with band energies, 2 runs (4 atoms, 400 k-points): 18 s (bands at 80 k-points) and 25 s (bands at 208 k-points) on 4 vCPUs (Intel Xeon).", "r²SCAN+rVV10 single point with band energies (4 atoms, 400 k-points, bands at 320 k-points): 7 s on 16 vCPUs (AMD EPYC).", "BoltzTraP2, band interpolation and Boltzmann transport, 2 runs (4 atoms, 1 band): 4 s (80 irreducible k-points) and 4 s (208 irreducible k-points) on 4 vCPUs (AMD EPYC).", "Together these used 5.3 vCPU-minutes."]}}